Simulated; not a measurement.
{"formula": "K5AuP2", "space_group": "P6_3/mmc", "property": "point defect", "of": {"defect": "Ba on Au's site"}, "method": {"name": "HSE06 supercell at one k-point, with the atoms held where r²SCAN+rVV10 left them after a search in PBEsol, and corrected for its size", "program": "VASP 6.6.1, with our DFT code for the band gap and the permittivities, and pydefect 0.10.1 for the correction"}, "notes": ["Charges from +1 to −1 were calculated, in a supercell of 48 atoms whose images lie 9.7 Å apart. There, at one mean-value k-point, away from Γ, VASP relaxed twelve defect structures with PBEsol, and then, with r²SCAN+rVV10, the best at each charge that the defect held. A relaxation stops, often at its first step in the second functional, once it is predicted to gain under 4 meV more in the first or 8 meV in the second, and that gain is counted. One that runs out of steps may have up to 50 meV left. The size correction (after Kumagai and Oba) uses a static permittivity of 7.5 to 19.8 by axis.", "VASP then ran HSE06 on three of the defect's structures and on the perfect cell, with the atoms held. Those are the states that were stable in r²SCAN or might become so, and the hybrid hasn't tested any other charge. The valence-band top is the perfect cell's highest level, moved by r²SCAN's step from its k-point to the true top, and the gap of 1.2 eV is HSE06's by our DFT code. These values leave out spin–orbit coupling, which hardly changes the ground state's gap.", "A shallow level's depth isn't the hybrid's own, since the model takes its mass and permittivity from the study in r²SCAN."], "caution": "Some of these results are doubtful; see the notes after them.", "values": {"host_band_gap_eV": 1.23, "stable_charges": [1, 0], "further_charges_may_be_stable": true, "transition_levels": [{"charges": "+1/0", "above_valence_band_eV": 1.19, "below_conduction_band_eV": 0.04, "kind": "shallow donor"}]}, "structure": {"cell": {"a": 5.597, "c": 18.645}, "sites": [["K", "2c", "1/3", "2/3", 0.25], ["K", "4e", 0, 0, 0.1466], ["K", "4f", "1/3", "2/3", 0.049], ["Au", "2d", "1/3", "2/3", 0.75], ["P", "4f", "1/3", "2/3", 0.6221]], "relaxed_in": "r²SCAN+rVV10", "starting_structure": "a measured one from the Crystallography Open Database"}, "ground_state": {"method": "r²SCAN+rVV10", "program": "our DFT code", "energy_above_hull_meV_per_atom": 0, "magnetic_order": "none"}, "notes_on_the_results": {"notes": ["As the Fermi level rises through the gap, the defect's charge goes from +1 to 0. (+1/0) is shallow: no deeper state of its electron was found, and a hydrogen-like model with a calculated band mass of 0.32 free-electron masses binds it by roughly 0.041 eV. No negative state was found to be stable in the gap (but no starting structure put a second electron into the first one's distortion).", "Counting from the valence-band top, the study from r²SCAN+rVV10's energies, in the same gap, has (+1/0) at 1.02 eV. That study's energy at a charge of 0 isn't plain r²SCAN's, whose self-interaction tends to spread a carrier. The trapped electron's energy is taken from its orbital, as calculated in the same structure without that carrier. Not all of that study's levels are settled.", "At a charge of +1, it has 2 P at 3.12 Å and 5 K at 3.58 to 3.71 Å, where Au had 2 P at 2.38 Å and 5 K at 3.23 to 3.76 Å, and lies 2.0 Å off the site, and one K atom has moved 2.4 Å towards the defect's site.", "At a charge of +1 it has moved so far that it is really an interstitial beside a vacancy. Only the nearest neighbours are listed, so longer bonds may be left out.", "The remaining notes are on the crystal's structure and ground state.", "At its size, the gap in r²SCAN+rVV10 is typically 20 to 40% too narrow, by our tests, and can be under half the real one."], "on_the_method": {"known_error": "Twenty donors' levels were 0.13 eV from measured ones on average, but the eight deeper than 0.1 eV were 0.3 off and the worst 1.2."}}, "run_times": {"this_property": ["Our DFT code, r²SCAN single point, 2 runs (16 atoms): 14 s (32 k-points) and 22 s (98 k-points) on 4 vCPUs (AMD EPYC).", "Our DFT code, r²SCAN single point with band energies (16 atoms, 72 k-points, bands at 47 k-points): 10 s on 16 vCPUs (AMD EPYC).", "Our DFT code, r²SCAN single point with band energies (16 atoms, 72 k-points, bands at 8 k-points): 22 s on 4 vCPUs (AMD EPYC).", "Our DFT code, HSE06 single point with band energies (16 atoms, 50 k-points, bands at 1 k-point): 73 s on 32 vCPUs (AMD EPYC).", "Our DFT code, r²SCAN single point with band energies (16 atoms, 54 k-points, bands at 4 k-points): 12 s on 4 vCPUs (AMD EPYC).", "Our DFT code, r²SCAN DFPT Γ-point phonons, permittivity and Born charges with their ground state (16 atoms, 72 k-points, further k-points of its own for the field's response): 91 s on 16 vCPUs (AMD EPYC).", "Our DFT code, r²SCAN DFPT Γ-point phonons with their ground state (16 atoms, 243 k-points): 1.7 min on 16 vCPUs (AMD EPYC).", "pydefect, finite-size charge corrections, 16 runs: 2 to 3 s each on 4 vCPUs, summing to 43 s.", "Its runs, timed or not, include those on the perfect crystal, and the semilocal search for the defect's structures."]}}